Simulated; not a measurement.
{"formula": "Au6Sn12Ge", "space_group": "R-3", "property": "orbital make-up of the electronic states", "method": {"name": "r²SCAN, with Löwdin's projections of the states", "program": "our DFT code", "known_error": "In our tests on 61 crystals, our DFT code and VASP agreed within 0.05 eV on a centre and 1 point on a share nine times in ten, but another choice of orbitals often changes a share by 10 to 60% of itself, and typically moves a centre by 0.1 eV, or by 0.3 for an early metal's d and 0.7 for a metal's p."}, "notes": ["Our DFT code projects the states on free atoms' orbitals, made orthogonal by Löwdin's method, and our own script averages over energy, so counts and shares are approximate.", "A shell's centre is the mean energy of the middle 80% of its filled states, over all its element's atoms, and its marks are the means around their 10% and 90% points. Its count includes its share of the bonds, so a formally empty shell has one too.", "Energies are from the Fermi level, and states are counted down to −12 eV, or −17 for Sn 5s, Sn 5p, Ge 4s and Ge 4p. A shell may have gaps between its marks, so its centre is a mean and needn't be a level. Weight in a distant band can pull a mark far out, and the centre too.", "Densities of states are of both spins, and are converged to about 5%, except beside narrow peaks and in dips. Those at the Fermi level are averaged over about 0.1 eV, so beside a steep edge they take in its tail.", "The rest of the states lies in shells that aren't named, such as most elements' outer s, or in no orbital, as between the atoms. Most metals' empty p shells aren't projected on, so their neighbours' counts and shares take in part of that weight.", "These states are calculated without spin–orbit coupling, which would split Au 5d and Sn 5p.", "The remaining notes are on the crystal's structure and ground state.", "r²SCAN puts grey tin, the reference for Sn, about 0.1 eV per atom too far below white tin, the metal (against the real difference in Mehl et al., arXiv:2010.07168). So a metal's formation energy can be about 0.1 eV too high for each Sn atom, as our fit to measured intermetallics also finds, with a wide scatter. That changes its energy above the hull only where elemental Sn is a competing phase."], "structure": {"cell": {"a": 12.28, "c": 11.513}, "sites": [["Au", "18f", 0.0511, 0.2561, 0.6525], ["Sn", "18f", 0.0426, 0.2246, 0.4033], ["Sn", "18f", 0.0473, 0.2263, 0.8934], ["Ge", "3a", 0, 0, 0]], "relaxed_in": "r²SCAN", "starting_structure": "a calculated one from the Alexandria database"}, "values": {"filled_shells": {"Au 5d": {"electrons_per_atom": 9.6, "centre_eV": -5.34, "lower_mark_eV": -6.5, "upper_mark_eV": -4.0}, "Sn 5s": {"electrons_per_atom": 1.7, "centre_eV": -6.98, "lower_mark_eV": -10.0, "upper_mark_eV": -1.9}, "Sn 5p": {"electrons_per_atom": 2.5, "centre_eV": -3.37, "lower_mark_eV": -7.8, "upper_mark_eV": -0.6}, "Ge 4s": {"electrons_per_atom": 1.5, "centre_eV": -8.69, "lower_mark_eV": -11.0, "upper_mark_eV": -3.4}, "Ge 4p": {"electrons_per_atom": 2.8, "centre_eV": -3.74, "lower_mark_eV": -8.4, "upper_mark_eV": -1.0}}, "states_at_the_fermi_level_per_eV_per_atom": 0.32, "mean_states_per_eV_per_atom_in_ranges_from_the_fermi_level": {"−1.5 to 0 eV": 0.42, "−0.3 to 0 eV": 0.37, "0 to 0.3 eV": 0.34, "0 to 1.5 eV": 0.38}, "shares_at_the_fermi_level_percent": {"Sn 5p": 66, "Sn 5s": 15, "Au 5d": 8, "Ge 4p": 4, "Ge 4s": 1, "the rest": 7}, "states_at_the_fermi_level_per_eV_per_atom_of_its_element": {"Au 5d": 0.078, "Sn 5s": 0.075, "Sn 5p": 0.34, "Ge 4s": 0.043, "Ge 4p": 0.22}}, "ground_state": {"method": "r²SCAN", "program": "our DFT code", "energy_above_hull_meV_per_atom": 72, "magnetic_order": "none"}, "notes_on_the_results": {"notes": ["Within 1.5 eV of the Fermi level the density of states, per eV and atom and averaged over about 0.1 eV, is highest (0.48) at the lower end of that range. Within 1.5 eV of the Fermi level it is lowest (0.32) at +0.10 eV."]}, "run_times": {"this_property": ["Our DFT code, r²SCAN single point with density of states (19 atoms, 5×5×5 k-mesh, 9×9×9 k-mesh for the density of states): 2.1 min on 16 vCPUs (Intel Xeon)."]}}